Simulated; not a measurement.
{"formula": "YRh2", "space_group": "Fd-3m", "property": "relaxed structure and formation energy", "method": {"name": "r²SCAN", "program": "dft", "known_error": "On alloys and other crystals with few anions or none in our tests, it missed measured formation enthalpies by 0.05 eV per atom and volumes by 1.5% on average."}, "notes": ["A learned potential took the relaxation's first steps, and DFT finished it. No distortion of lower symmetry was looked for, except any that an order of spins or orbitals brings, so the crystal may be unstable against one.", "The hull is built from a list of measured and predicted phases of these elements, in the same method. Most of those were relaxed by a learned potential and then loosely by DFT, which in a few left the potential's cell as it was.", "In our tests the cohesive energies of 22 transition metals missed by 0.4 eV per atom on average, and a compound carries its elements' errors in proportion.", "The states at the Fermi level are averaged over about 0.1 eV.", "The formation energy is relative to hcp Y (ferromagnetic in r²SCAN, unlike the real metal; the moments lower it by about 40 meV per atom) and fcc Rh.", "Our list of phases has no other structure of this formula, so none was compared."], "values": {"formation_energy_eV_per_atom": -0.774, "energy_above_hull_meV_per_atom": 0, "cohesive_energy_eV_per_atom": 5.77, "band_gap_eV": 0.0, "states_at_fermi_level_per_eV_per_atom": 0.48, "unenhanced_sommerfeld_coefficient_mJ_per_K2_per_mol_of_atoms": 1.12, "density_g_per_cm3": 9.28, "volume_Å3_per_atom": 17.57, "magnetic_order": "none", "dimensions_of_bonding": 3, "is_polar": false, "nearest_neighbours_Å": {"Rh–Rh": 2.65, "Y–Rh": 3.11}, "neighbours": {"Y": "12 Rh at 3.11 Å and 4 Y at 3.25 Å", "Rh": "6 Rh at 2.65 Å and 6 Y at 3.11 Å [icosahedron]"}, "lowest_mixture_of_other_formulas": [{"formula": "YRh3", "space_group": "P6_3/mmc", "share_of_atoms": 0.667, "formation_energy_eV_per_atom": -0.598, "structure_is_from": "the Materials Project"}, {"formula": "YRh", "space_group": "Pm-3m", "share_of_atoms": 0.333, "formation_energy_eV_per_atom": -0.874, "structure_is_from": "the Materials Project"}], "energy_above_that_mixture_meV_per_atom": -84}, "measured": ["Measured at an unlisted temperature: a = 7.488 Å (Transactions of the American Society for Metals 53, 479, 1961; COD 1537870). The relaxed volume is 0.4% larger.", "The measured enthalpy of formation is −0.678 eV per atom, by direct-synthesis calorimetry, taken here to be of the form with space group Fd-3m (Selhaoui and Kleppa, Journal de Chimie Physique et de Physico-Chimie Biologique, 1993).", "A measured enthalpy of formation is usually for about 298 K, and from the elements in their standard states. It includes zero-point motion and the heat that the compound and its elements take up from 0 K, which a calculated formation energy leaves out.", "Measured: formation enthalpy -196.2 kJ/mol (powder, direct synthesis calorimetry at 1473 K).", "Measured: formation enthalpy -196 kJ/mol (by direct-synthesis calorimetry).", "Measured: volume 17.56 Å³/atom (diffraction).", "Measured: volume 17.49 Å³/atom (diffraction)."], "structure": {"origin_choice": 2, "cell": {"a": 7.499}, "sites": [["Y", "8a", 0.125, 0.125, 0.125], ["Rh", "16d", 0.5, 0.5, 0.5]], "relaxed_in": "r²SCAN", "before_relaxation": {"source": "a measured one from the Crystallography Open Database", "space_group": "Fd-3m", "origin_choice": 2, "cell": {"a": 7.488}, "sites": [["Y", "8a", 0.125, 0.125, 0.125], ["Rh", "16d", 0.5, 0.5, 0.5]]}}, "notes_on_the_results": {"notes": ["The relaxed crystal is itself among the listed phases, one from the Materials Project, and the Materials Project or the COD lists a sample in its space group.", "No lower state came from starting with parallel spins."]}, "run_times": {"relaxation_and_ground_state": ["r²SCAN single point, 5 runs (6 atoms): from 3 s (1,024 k-points) to 14 s (7×7×7 k-mesh, spin-polarised, light settings) on 4 vCPUs, summing to 33 s.", "r²SCAN relaxation (6 atoms, 7×7×7 k-mesh, 4 steps): 13 s on 4 vCPUs (Intel Xeon).", "r²SCAN single point with band energies (6 atoms, 432 k-points, bands at 83 k-points): 4 s on 4 vCPUs (AMD EPYC).", "Together these used 3.3 vCPU-minutes."]}}